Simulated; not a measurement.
{"formula": "MgCuP", "space_group": "P4/nmm", "property": "core-level shift in X-ray photoemission", "of": {"line": "P 2p", "reference": "CoP, in space group 62"}, "method": {"name": "r²SCAN without spin–orbit coupling, with a core electron taken out of one atom in a supercell of 48 atoms, and the valence electrons relaxed (ΔSCF). Our own script subtracts the reference crystal's result", "program": "VASP 6.6.1, with our DFT code and pydefect 0.10.1 for a charged supercell's images", "known_error": "In our tests on 31 lines of mostly covalent crystals with a gap and no oxygen or halogen, it missed the measured shifts by 0.3 eV on average, usually too high, and by about 0.9 in diamond, AlN and ZnS, while in ionic oxides most shifts were about 1 eV too high."}, "notes": ["The hole leaves the supercell charged. The screening part includes a correction of +0.18 eV for its periodic images, with the electrons' permittivity of 12.8 to 13.0 that our DFT code gives in r²SCAN.", "Counted from the valence band's top, as the known error's measurements of such crystals are too, a shift tells as much of that top as of the atom's charge. Counted from the Fermi level, as most spectra are, the line would lie higher by up to that top's real distance from the conduction band. The top is r²SCAN's, whose error differs between kinds of state, so a small shift between two crystals with unlike tops may be the functional's.", "A positive shift is a higher binding energy than the reference's. The initial-state part is from the level's depth in the ground state, and the screening part is positive where the hole is screened less well than in the reference. Satellites, vibrations and surfaces are left out.", "The level's depth is from the crystal's own cell, and the screening part from two runs of the supercell with the same settings, with the hole and without. There the hole's atom is a species of its own, and the others may have softer PAW files.", "The reference was calculated at its measured structure."], "caution": "The crystal's structure or ground state is in some doubt; see the notes after the results.", "values": {"binding_energy_from_the_valence_band_top_eV": 128.76, "binding_energy_shift_eV": -0.74, "initial_state_part_eV": -1.12, "screening_part_eV": 0.38, "counted_from": "the valence band's top", "reference_counted_from": "the Fermi level"}, "structure": {"origin_choice": 2, "cell": {"a": 3.827, "c": 6.128}, "sites": [["Mg", "2c", 0.25, 0.25, 0.3325], ["Cu", "2a", 0.75, 0.25, 0], ["P", "2c", 0.25, 0.25, 0.7529]], "relaxed_in": "r²SCAN", "starting_structure": "a calculated one from the Alexandria database"}, "ground_state": {"method": "r²SCAN", "program": "our DFT code", "energy_above_hull_meV_per_atom": 19, "magnetic_order": "none"}, "notes_on_the_results": {"notes": ["The remaining notes are on the crystal's structure and ground state.", "The crystal lies 19 meV per atom above another structure of this formula, one from the Materials Project in space group Pnma.", "In r²SCAN, a gap as narrow as this crystal's is often half the real one, or less."]}, "run_times": {"this_property": ["Our DFT code, r²SCAN DFPT permittivity and Born charges with their ground state (6 atoms, 384 k-points, further k-points of its own for the field's response): 18 s on 16 vCPUs (AMD EPYC).", "pydefect, image-charge correction: 1 s on 4 vCPUs (Intel Xeon).", "Its runs, timed or not, include those on its reference."]}}